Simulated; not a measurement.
{"formula": "PdU2S4", "space_group": "Fdd2", "property": "Bader charges", "method": {"name": "r²SCAN, with Bader's analysis of the density", "program": "our DFT code", "known_error": "In our tests on over 100 crystals, our DFT code's and VASP's mean charges of an element differed by 0.01 e in the median, and by about 0.3 e at most, in perchlorates, where our DFT code's match a calculation with all the electrons."}, "notes": ["Sites are numbered by element in the order of the structure's list, and are given only where an element's atoms differ by 0.05 e or more.", "A Bader charge is not an oxidation state: in a salt it's usually smaller, and in an alloy it also counts how the atoms share the space.", "Our own script averages the atoms' charges, and gives any maximum of the density on a bond between two like atoms of a non-metal or metalloid to those atoms.", "The values leave out spin–orbit coupling.", "The remaining notes are on the crystal's structure and ground state.", "A partly filled 5f shell has several states in r²SCAN, and a calculation can end in one that is up to 0.1 eV per atom above the lowest, with another gap and another ranking of the magnetic orders.", "The ground state's moments on uranium are the spins alone, without the orbital moments that spin–orbit coupling brings. The real moments on uranium, and their order, may be quite different, or they may vanish.", "r²SCAN puts the filled 5f levels of uranium too high and the empty ones too low, so the real gap may be much wider than r²SCAN's.", "With spin–orbit coupling a gap in r²SCAN is usually too narrow, so it needn't be nearer the real one than the gap without.", "r²SCAN can choose the wrong magnetic order, or give one to a crystal that really has none."], "structure": {"cell": {"a": 10.788, "b": 13.202, "c": 8.473}, "sites": [["Pd", "8a", 0, 0, 0], ["U", "16b", 0.0452, 0.2255, 0.8902], ["S", "16b", 0.0295, 0.1258, 0.6029], ["S", "16b", 0.0828, 0.1388, 0.1846]], "relaxed_in": "r²SCAN", "starting_structure": "a measured one from the Crystallography Open Database"}, "values": {"mean_charges_e": {"Pd": -0.04, "U": 2.09, "S": -1.04}, "charges_of_unlike_sites_e": {"S1": -1.13, "S2": -0.94}, "mean_basin_volumes_Å3": {"Pd": 18.8, "U": 19.0, "S": 23.5}}, "ground_state": {"method": "r²SCAN", "program": "our DFT code", "energy_above_hull_meV_per_atom": 0, "magnetic_order": "ferromagnetic"}, "run_times": {"this_property": ["Our DFT code, r²SCAN single point with Bader charges (14 atoms, 288 k-points, spin-polarised): 6.1 min on 16 vCPUs (AMD EPYC)."]}}